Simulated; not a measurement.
{"formula": "AgGaO2", "space_group": "R3m", "property": "second-order optical susceptibility", "method": {"name": "r²SCAN perturbation theory to third order, for the electrons at low frequency with the ions held", "program": "The DFT code, with our own scripts for the figures over directions", "known_error": "In our tests on CdTe, ZnGeP₂, GaAs and ZnO, whose gaps in r²SCAN are under 1.5 eV, the largest entries were 1.2, 1.2, 1.35 and 3.2 times those measured with infrared light (ZnO's by Zu et al., arXiv:2304.14532), and a smaller entry was far rougher."}, "notes": ["The response has local fields but no excitons, and keeps r²SCAN's own gap, which is about 0.9 eV on its k-mesh, though a mesh can miss the band edges.", "d is half of χ⁽²⁾, in Voigt's notation with x along a and z along c. Symmetry, and Kleinman's at low frequency, gives the entries that aren't listed, and all change sign in the inverted crystal.", "A powder's d is Kurtz and Perry's root mean square over orientations, which ignores phase matching. The largest d is a size, without its sign.", "Miller's ratio is the powder's d over the cube of the mean linear susceptibility.", "The remaining notes are on the crystal's structure and ground state.", "r²SCAN puts Cu's and Ag's filled d levels too high, so such a compound's gap is typically 0.8 to 1.5 eV too narrow, and can close."], "caution": "Some of these results are doubtful; see the notes after them.", "structure": {"cell": {"a": 2.959, "c": 18.361}, "sites": [["Ag", "3a", 0, 0, 0], ["Ga", "3a", 0, 0, 0.162], ["O", "3a", 0, 0, 0.4366], ["O", "3a", 0, 0, 0.8821]], "relaxed_in": "r²SCAN", "starting_structure": "a calculated one from the Alexandria database"}, "values": {"powder_d_pm_per_V": 21.4, "largest_d_with_pump_and_harmonic_polarised_alike_pm_per_V": 30.3, "light_polarised_for_that_d": "along c", "d_pm_per_V": {"d33": -30.3, "d31": -13.4, "d22": -5.74}, "refractive_indices_for_light_polarised": {"across c": 2.337, "along c": 2.413}, "miller_ratio_pm_per_V": 0.222}, "ground_state": {"method": "r²SCAN", "program": "dft", "energy_above_hull_meV_per_atom": 81, "magnetic_order": "none"}, "notes_on_the_results": {"notes": ["A vibration at Γ is imaginary, at 54i cm⁻¹, so in r²SCAN the crystal would distort, unless zero-point motion or heat holds it. The values are for the structure as it stands.", "The remaining notes are on the crystal's structure and ground state.", "The crystal lies 81 meV per atom above another structure of this formula, one from the Materials Project in space group P6_3/mmc."]}, "run_times": {"this_property": ["r²SCAN DFPT Raman tensors and χ⁽²⁾ with their ground state (4 atoms, 8×8×8 k-mesh, 12×12×12 k-mesh for the density and further k-points of its own for the field's response): 1.7 min on 16 vCPUs (Intel Xeon)."]}}